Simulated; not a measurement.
{"formula": "Ta5Ga4", "space_group": "P6_3/mcm", "property": "relaxed structure and formation energy", "method": {"name": "r²SCAN", "program": "dft", "known_error": "On alloys and other crystals with few anions or none in our tests, it missed measured formation enthalpies by 0.05 eV per atom and volumes by 1.5% on average. Its competing phases and elements may have used any of our builds. Put on one zero, their energies agreed within 0.13 meV per atom in nine of ten, but about one magnetic run in fifty ended in another state."}, "notes": ["A learned potential took the relaxation's first steps, and DFT finished it. No distortion of lower symmetry was looked for, except any that an order of spins or orbitals brings, so the crystal may be unstable against one.", "The values with spin–orbit coupling rest on a further run, with no atom moved. All the others leave it out.", "The hull is built from a list of measured and predicted phases of these elements, in the same method. Most of those were relaxed by a learned potential and then loosely by DFT, which in a few left the potential's cell as it was.", "In our tests the cohesive energies of 22 transition metals missed by 0.4 eV per atom on average, and a compound carries its elements' errors in proportion.", "The states at the Fermi level are averaged over about 0.1 eV.", "A label such as Ta1 counts that element's sites, in the structure's order.", "The formation energy is relative to bcc Ta and α-Ga.", "Our list of phases has no other structure of this formula, so none was compared."], "structure": {"cell": {"a": 7.916, "c": 5.412}, "sites": [["Ta", "4d", "1/3", "2/3", 0], ["Ta", "6g", 0.2797, 0, 0.25], ["Ga", "2b", 0, 0, 0], ["Ga", "6g", 0.614, 0, 0.25]], "relaxed_in": "r²SCAN", "before_relaxation": {"source": "a guess, made by putting other elements into another crystal's structure, and relaxing or resizing it with learned potentials", "space_group": "P6_3/mcm", "cell": {"a": 7.928, "c": 5.392}, "sites": [["Ta", "4d", "1/3", "2/3", 0], ["Ta", "6g", 0.279, 0, 0.25], ["Ga", "2b", 0, 0, 0], ["Ga", "6g", 0.6129, 0, 0.25]]}}, "values": {"formation_energy_eV_per_atom": -0.312, "energy_above_hull_meV_per_atom": 34, "cohesive_energy_eV_per_atom": 5.99, "band_gap_eV": 0.0, "states_at_fermi_level_per_eV_per_atom": 0.28, "unenhanced_sommerfeld_coefficient_mJ_per_K2_per_mol_of_atoms": 0.66, "density_g_per_cm3": 13.38, "volume_Å3_per_atom": 16.32, "magnetic_order": "none", "formation_energy_with_spin_orbit_eV_per_atom": -0.32, "band_gap_with_spin_orbit_eV": 0.0, "states_at_fermi_level_with_spin_orbit_per_eV_per_atom": 0.28, "dimensions_of_bonding": 3, "is_polar": false, "nearest_neighbours_Å": {"Ta–Ga": 2.59, "Ta–Ta": 2.71}, "neighbours": {"Ta1": "8 Ta (2 at 2.71 and 6 at 3.18 Å) and 6 Ga at 2.80 Å", "Ta2": "7 Ga at 2.59 to 2.83 Å and 8 Ta (4 at 3.18 and 4 at 3.50 Å)", "Ga1": "6 Ta at 2.59 Å and 2 Ga at 2.71 Å", "Ga2": "9 Ta at 2.65 to 2.83 Å"}, "lowest_mixture_of_other_formulas": [{"formula": "Ta3Ga2", "space_group": "P4/mbm", "share_of_atoms": 0.862, "formation_energy_eV_per_atom": -0.364, "structure_is_from": "the Materials Project"}, {"formula": "Ta5Ga13", "space_group": "Cmmm", "share_of_atoms": 0.138, "formation_energy_eV_per_atom": -0.232, "structure_is_by_analogy": true}], "energy_above_that_mixture_meV_per_atom": 34}, "notes_on_the_results": {"notes": ["The relaxed crystal is itself among the listed phases, one built by analogy with a form of Nb₅Ga₄.", "No lower state came from starting with parallel spins.", "Its electrons could fill whole bands, but these overlap the next by at least 0.74 eV."]}, "run_times": {"relaxation_and_ground_state": ["The learned potential PET-MAD, first guess at the structure, which DFT may not use (18 atoms): 14 s on 4 vCPUs (AMD EPYC).", "r²SCAN single point, 4 runs (18 atoms): from 13 s (175 k-points, light settings) to 20 s (175 k-points, spin-polarised, light settings) on 4 vCPUs (AMD EPYC), summing to 66 s.", "r²SCAN single point (18 atoms, 441 k-points): 10 s on 16 vCPUs (AMD EPYC).", "r²SCAN relaxation, 2 runs (18 atoms): 11 s (175 k-points, 5 steps) and 11 s (441 k-points, 4 steps) on 16 vCPUs (AMD EPYC).", "r²SCAN single point with band energies, 3 runs (18 atoms, 200 k-points): from 9 s (bands at 38 k-points) to 22 s (bands at 235 k-points) on 16 vCPUs, summing to 43 s.", "r²SCAN single point with band energies (18 atoms, 200 k-points, bands at 14 k-points): 26 s on 4 vCPUs (AMD EPYC).", "r²SCAN single point with density of states (18 atoms, 96 k-points, 768-point k-mesh for the density of states): 12 s on 16 vCPUs (AMD EPYC).", "r²SCAN+SOC single point with density of states (18 atoms, 96 k-points, 768-point k-mesh for the density of states): 32 s on 16 vCPUs (AMD EPYC).", "Together these used 39 vCPU-minutes."]}}